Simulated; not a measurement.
{"formula": "SrAg2InSn", "space_group": "Imm2", "property": "optical response and colour of a metal", "method": {"name": "r²SCAN", "program": "dft", "known_error": "In our tests on 21 metals, its reflectance near 633 nm missed the measured one by 4 percentage points in the median, but by 19 to 28 in copper, TiN and AuAl₂, and in an earlier test by 38 in VN."}, "notes": ["The spectrum is that of independent particles, without local fields or spin–orbit coupling. The free electrons' damping isn't calculated, but taken as 0.1 eV. The transitions between bands are smeared by 0.1 eV, and their lifetimes, which would smooth peaks and dips, are left out.", "A reflectance is a flat surface's at normal incidence, and the colour is that of its mirror reflection in daylight. They and ε are means over polarisations. The film is free-standing and has that mean ε, and the sunlight is AM1.5G. The sphere is far smaller than the wavelength, and a value for a range is a mean over photon energy. The dip is the lowest clear local minimum from 390 to 750 nm, and its place is only rough.", "r²SCAN puts the filled d bands of Ag too high, so any transitions from them begin too low, in a true metal by some tenths of an eV.", "The lowest plasmon is taken as the first energy at which ε₁ rises through zero with an ε₂ under 2, or under 5 if that zero is sharp. The strongest peak of energy loss can lie far higher. Over 8 eV ε₁ often grazes zero, so the plasmon can be many eV wide, and another zero could have counted. Its energy hasn't been tested against measurement."], "values": {"unscreened_plasma_energy_of_free_electrons_eV": 4.67, "least_unscreened_plasma_energy_over_polarisations_eV": 3.85, "polarisation_of_plasmon_and_onset": "along c", "lowest_plasmon_eV": 10.41, "interband_onset_eV": null, "reflectance_percent": {"450 nm": 60, "550 nm": 58, "633 nm": 47, "650 nm": 46}, "permittivity_at_633_nm": {"ε1": 7.1, "ε2": 16}, "dip_in_reflectance": {"wavelength_nm": 660, "reflectance_percent": 46}, "interband_ε2": {"0.5 eV": 18, "0.75 eV": 22, "1 eV": 18, "1.25 eV": 15, "1.5 eV": 16, "2 eV": 17, "3 eV": 11, "5 eV": 4.5}, "colour_CIELAB": {"L*": 80, "a*": -7, "b*": -3, "C*": 7}, "sunlight_absorbed_by_an_opaque_piece_percent": 44, "daylight_through_a_10_nm_film_percent": 19, "width_of_hyperbolic_range_eV": 0.0, "absorption_of_a_small_sphere_in_water_um2_per_um3": {"400 to 700 nm": 16, "700 to 1350 nm": 6.9}, "mean_interband_ε2_from_800_to_2500_nm": 18}, "structure": {"cell": {"a": 4.547, "b": 4.708, "c": 11.974}, "sites": [["Sr", "2a", 0, 0, 0], ["Ag", "2a", 0, 0, 0.3836], ["Ag", "2b", 0, 0.5, 0.7395], ["In", "2b", 0, 0.5, 0.2609], ["Sn", "2a", 0, 0, 0.6102]], "relaxed_in": "r²SCAN", "starting_structure": "a calculated one from the Alexandria database"}, "ground_state": {"method": "r²SCAN", "program": "dft", "energy_above_hull_meV_per_atom": 39, "magnetic_order": "none"}, "notes_on_the_results": {"notes": ["The free electrons' plasma energy is 4.67 eV (3.9 along a, 4.5 along b and 5.5 along c). The plasmon is given for light polarised along c, where the crystal conducts best. With the transitions between bands, the lowest plasmon lies at 10.41 eV, where that polarisation's ε₁ rises through zero and ε₂, with the free electrons' part, is 0.87.", "Up to 8 eV, the mean ε₂ of the transitions between bands has local peaks of 23 at 0.8 eV and 28 at 2.2 eV. For light polarised along c, the ε₂ of the transitions between bands is already over 1 at 0.3 eV, the lowest energy that is looked at, so no onset is given. A clear window, in which it stays under 1 just above the plasmon, is looked for only where the plasmon lies under 5 eV.", "At 633 nm, by axis, ε is 15 + 17i along a, 6.8 + 15i along b and −1.0 + 16i along c. Depending on the polarisation, it reflects 46% along a, 43% along b and 52% along c, a contrast of 8 points by the unrounded values.", "The absorption of a small sphere of it in water has no strong, clear peak between 0.5 and 5 eV, but rises to 118 μm² per μm³ by 5 eV. The sphere's plasmon needs ε₁ near −3.5 and a small ε₂.", "From 0.76 eV to 2.34 eV, ε₁ is negative for one polarisation and positive for another. But to count as hyperbolic it has to be larger in size than ε₂ in both, and no such range is 0.05 eV wide. Within that stretch it comes nearest at 1.24 eV, where ε is 11 + 16i along a, −0.55 + 14i along b and −14 + 19i along c."]}, "run_times": {"this_property": ["r²SCAN single point with independent-particle optics (5 atoms, 480 k-points, 240-point k-mesh for the optics, 80 bands, k·p interpolation between the k-points): 59 s on 4 vCPUs (AMD EPYC)."]}}